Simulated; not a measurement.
{"formula": "Ag2HfF8", "space_group": "P-3m1", "property": "refractive index and optical absorption", "method": {"name": "r²SCAN by independent particles, moved to HSE06's gap, without excitons, local fields, phonons or spin–orbit coupling", "program": "dft", "known_error": "We have no test on magnets, and in our tests on 54 other crystals with direct gaps over 1.2 eV, it missed the refractive index measured below the gap by 3% on average."}, "notes": ["The onsets share the error of HSE06's gap. We have no test on such magnets, and in our tests on 44 magnetic insulators of 3d metals HSE06 missed the measured gap by 0.7 eV on average.", "The remaining notes are on the crystal's structure and ground state.", "r²SCAN can choose the wrong magnetic order, or give one to a crystal that really has none."], "caution": "Some of these results are doubtful; see the notes after them.", "values": {"refractive_index_at_long_wavelengths": 2.11, "electronic_permittivity": 4.44, "refractive_index_at_589_nm": 2.57, "refractive_index_at_589_nm_by_polarisation": {"across c": 1.67, "along c": 3.78}, "birefringence_at_long_wavelengths": 1.242, "birefringence_at_589_nm": 2.11, "abbe_number": 1.8, "onset_of_direct_absorption_at_1_per_μm_eV": 2.78, "onset_above_band_gap_eV": 0.03, "onset_of_direct_absorption_at_10_per_μm_eV": 2.79, "direct_absorption_at_589_nm_per_μm": 0, "efficiency_of_an_ideal_solar_cell_0.5_μm_thick_by_direct_absorption_percent": 7.3}, "structure": {"cell": {"a": 6.761, "c": 4.156}, "sites": [["Ag", "2d", "1/3", "2/3", 0.262], ["Hf", "1a", 0, 0, 0], ["F", "2d", "1/3", "2/3", 0.7621], ["F", "6i", 0.1449, 0.8551, 0.2547]], "relaxed_in": "r²SCAN", "starting_structure": "a calculated one from the Alexandria database"}, "ground_state": {"method": "r²SCAN", "program": "dft", "energy_above_hull_meV_per_atom": 121, "magnetic_order": "antiferromagnetic"}, "notes_on_the_results": {"notes": ["Every transition is moved up by 1.89 eV, which makes the least direct gap 2.78 eV, as in HSE06. The band gap in HSE06 is 2.75 eV, and without phonons nothing is absorbed between the two.", "The transition across r²SCAN's least direct gap is weak: its Kane energy 2|p|²/m is 0.02 eV, as a mean over polarisations (0.03 across c and 0.00 along c). The first transition at that point whose mean Kane energy is 1 eV or more lies 0.06 eV higher. But absorption is strong just above that gap, so the transition across the least direct gap doesn't describe the edge.", "Up to 10 eV, the mean ε₂, smoothed by 0.1 eV, has 5 peaks, of which the lowest in energy and the most prominent are 24 at 2.9 eV, 0.38 at 4.6 eV, 1.3 at 6.5 eV and 1.3 at 9.7 eV.", "Sunlight (AM1.5G) offers 3.6 mA/cm² above the band gap of 2.75 eV, of which a film 500 nm thick on a mirror, with no reflection at its front, absorbs 3.2. With only the radiative loss of a perfect absorber with that gap, a film's efficiency would be 7.3%. That is as uncertain as the absorption near the edge.", "The shift exceeds the gap that it corrects, so the strength of the absorption near the edge is uncertain. Where that absorption is strong, the index is uncertain too, even at long wavelengths. In a magnet one shift for all transitions is crude, and those within an ion's own shell, which colour many such crystals, are missing.", "The remaining notes are on the crystal's structure and ground state.", "Without a U, the gap in r²SCAN of a compound with moments on an open d shell can be several times too narrow."]}, "run_times": {"this_property": ["HSE06 single point with band energies (22 atoms, 18 k-points, bands at 3 k-points, spin-polarised): 61 s on 16 vCPUs (AMD EPYC).", "r²SCAN single point with independent-particle optics (22 atoms, 144 k-points, 199 bands, k·p interpolation between the k-points, spin-polarised): 63 s on 16 vCPUs (AMD EPYC).", "r²SCAN single point with independent-particle optics (22 atoms, 144 k-points, 1 k-point for the optics, 39 empty bands, spin-polarised): 26 s on 16 vCPUs (AMD EPYC).", "Together these used 40 vCPU-minutes."]}}